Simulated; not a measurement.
{"formula": "La3Ir2Si4", "space_group": "C2/m", "property": "electric field gradients and quadrupole couplings", "method": {"name": "r²SCAN", "program": "dft", "known_error": "These runs use's own PAW data, which differ from the ground state's."}, "notes": ["The gradients are for atoms at rest. Vzz is the tensor's principal value of largest size. A coupling is the size of eQVzz/h, for the isotope's tabulated quadrupole moment Q (Stone, IAEA, INDC(NDS)-0833, 2021). A site's number counts its element's sites in the structure's order.", "Spin–orbit coupling is left out, which can move the gradients at and beside Ir. In our tests it moved some heavy elements' by next to nothing, and Bi's in Bi₂Se₃ by over half."], "caution": "Some of these results are doubtful; see the notes after them.", "values": {"sites": {"La1": {"Vzz_1e21_V_per_m2": -11.0, "asymmetry": 0.01, "isotope": "139La", "quadrupole_coupling_size_MHz": 54.6, "highest_NQR_line_MHz": 11.7}, "La2": {"Vzz_1e21_V_per_m2": -8.6, "asymmetry": 0.22, "isotope": "139La", "quadrupole_coupling_size_MHz": 42.8, "highest_NQR_line_MHz": 9.14}, "Ir": {"Vzz_1e21_V_per_m2": 29.5, "asymmetry": 0.77, "Vzz_axis": "at 86° to its shortest bond (to Si)", "isotope": "191Ir", "quadrupole_coupling_size_MHz": 581, "highest_NQR_line_MHz": 318}, "Si1": {"Vzz_1e21_V_per_m2": -2.83, "asymmetry": 0.21}, "Si2": {"Vzz_1e21_V_per_m2": 3.02, "asymmetry": 0.72}}}, "structure": {"cell": {"a": 11.668, "b": 4.05, "c": 8.469, "beta": 98.49}, "sites": [["La", "2a", 0, 0, 0], ["La", "4i", 0.333, 0, 0.3409], ["Ir", "4i", 0.3947, 0, 0.7269], ["Si", "4i", 0.0503, 0, 0.3835], ["Si", "4i", 0.2728, 0, 0.9297]], "relaxed_in": "r²SCAN", "starting_structure": "a calculated one from the Alexandria database"}, "ground_state": {"method": "r²SCAN", "program": "dft", "energy_above_hull_meV_per_atom": 51, "magnetic_order": "none"}, "notes_on_the_results": {"notes": ["By Löwdin's projections in the DFT code, Ir's d orbitals hold 8.13 electrons, and dxy + dx²−y² − (dxz + dyz)/2 − dz² is −0.15, with z along the axis of Vzz. These counts move charge from anions to cations, so they compare only between sites with like neighbours, and to about 0.03 electron. A positive imbalance makes Vzz more positive, but uneven p orbitals, which aren't counted, often outweigh it.", "The gradient at Ir is less sure than the known error says.", "At La1, La2, Si1 and Si2, a coarser mesh of k-points may change the gradient by up to a quarter, or by 0.04 × 10²¹ V/m² where it is small."]}, "run_times": {"this_property": ["r²SCAN single point with electric field gradients (9 atoms, 2,160 k-points): 52 s on 16 vCPUs (Intel Xeon).", "r²SCAN single point with electric field gradients on a coarser k-mesh as a check (9 atoms, 1,024 k-points): 2.1 min on 4 vCPUs (Intel Xeon).", "r²SCAN single point (9 atoms, 480 k-points): 13 s on 16 vCPUs (AMD EPYC).", "Together these used 26 vCPU-minutes."]}}